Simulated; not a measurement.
{"formula": "TaMnFeSn", "space_group": "F-43m", "property": "band gap", "method": {"name": "HSE06, without phonons or spin–orbit coupling", "program": "dft", "known_error": "In our tests HSE06 closed several narrow gaps, of up to 0.3 eV, and an optical one of 0.75 eV. A zero can also be false where the real crystal has a lower symmetry."}, "notes": ["The remaining notes are on the crystal's structure and ground state.", "r²SCAN puts the magnetic metals Cr, Fe and Co too low in energy beside many of their compounds, so one that has been made can seem unstable, most of all where that element is among its competing phases. r²SCAN puts grey tin, the reference for Sn, about 0.1 eV per atom too far below white tin, the metal (against the real difference in Mehl et al., arXiv:2010.07168). So a metal's formation energy can be about 0.1 eV too high for each Sn atom, as our fit to measured intermetallics also finds, with a wide scatter. That changes its energy above the hull only where elemental Sn is a competing phase.", "r²SCAN can give a metal moments that are too large, or that the real one lacks, and can choose the wrong order."], "caution": "The crystal's structure or ground state is in some doubt; see the notes after the results.", "values": {"band_gap_eV": 0.0}, "structure": {"cell": {"a": 6.245}, "sites": [["Ta", "4a", 0, 0, 0], ["Mn", "4c", 0.25, 0.25, 0.25], ["Fe", "4d", 0.75, 0.75, 0.75], ["Sn", "4b", 0.5, 0.5, 0.5]], "relaxed_in": "r²SCAN", "starting_structure": "a calculated one from the Open Quantum Materials Database"}, "ground_state": {"method": "r²SCAN", "program": "dft", "energy_above_hull_meV_per_atom": 111, "band_gap_eV": 0.0, "band_gap_with_spin_orbit_eV": 0.0, "magnetic_order": "antiferromagnetic"}, "notes_on_the_results": {"notes": ["The remaining notes are on the crystal's structure and ground state.", "In its magnetic order, a distortion strains the crystal by up to 1.1%, which is averaged out in the structure that is given."]}, "run_times": {"this_property": ["HSE06 single point with band energies (8 atoms, 108 k-points, bands at 8 k-points, spin-polarised): 61 s on 16 vCPUs (AMD EPYC).", "HSE06 single point (8 atoms, 108 k-points, spin-polarised): 29 s on 16 vCPUs (AMD EPYC).", "Together these used 24 vCPU-minutes."]}}